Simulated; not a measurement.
{"film": "amorphous In–Ga–Zn oxide (In:Ga:Zn = 1:1:2)", "defect": "one H in an oxygen vacancy", "method": "Plane-wave PAW DFT in VASP 6.6.1, with the potentials In_d, Ga_d_GW, Zn, O and H, at 450 eV, in a periodic amorphous cell of about 72 metal atoms, made self-consistent at the one k-point (¼, ¼, ¼). Each run begins with a rough one in PBEsol, which in a charged cell gives a BRMIX warning, as it starts from neutral atoms. Every run is a single point at a structure that r²SCAN relaxed in our DFT code, in a cell that a learned potential had quenched. A defect's structure is a minimum from a search about one site. It needn't be the lowest there, nor its charge the stable one. The cell has one defect for about 100 O, and a uniform background cancels any charge. Its O are matched to the perfect film's by the least movement, which also names any vacant site, and a distance from the defect is from the nearest of that site and its H. r²SCAN and LAK are meta-GGAs, and HSE06 is a screened hybrid. A shift is a core electron's binding energy, as XPS sees it, less its element's mean in the perfect cell. An initial-state shift has no hole, and is that of the depth of r²SCAN's 1s level, for the metals too. A shift with the hole comes from the cost in total energy of taking an electron from one atom's O 1s, In 3d, Ga 2p or Zn 2p shell and out of the cell, while the valence electrons relax, without spin, and the atoms and the other core electrons are held. That cost less the 1s level's depth is set against its mean over eight O, or two atoms of that metal, drawn at random from the perfect cell, and the difference is added to the initial-state shift. A defect's cell is aligned with the perfect one on the levels of the half of the atoms that lie furthest from the defect. The atoms described are any hydroxyl's O, the nearest metal to any H on metal and, where electrons are trapped, the nearby metal or pair of metals whose spheres gain most s electrons in r²SCAN. Beside an H, those must also match the metals that hold the electrons in our DFT code. If that leaves no O or no metal, the most changed one is added, which is that within 4 Å whose 1s level the defect moves most, up or down. In, Ga and Zn count as bonded to O within 2.65, 2.35 and 2.5 Å, and to H within 2.45, 2.2 and 2.25, and H to O within 1.3.", "film's_making": "The film is modelled by 8 cubic, periodic and stoichiometric cells of 162 atoms, with no surface and no hydrogen of their own. A learned potential cooled each from a melt, at 30 K/ps from 1,900 to 700 K, at no pressure. Most compositions were cooled more slowly, but those like this one then tend to crystallise. r²SCAN relaxed the cells to zero pressure, though a cube keeps a shear stress of about 1 GPa, and aged them: it put a vacancy (neutral, and +2) or a proton at each O, or a hydride beside each metal atom, relaxed, undid that and relaxed again, and kept any form that was over 0.04 eV lower with no O–O or metal–metal bond. A wider search can still find lower ones. A sputtered or ALD film isn't made so, and its structure may differ.", "known_errors": "An initial-state shift can have the wrong sign beside a defect: in our first 450 or so defects, r²SCAN's hole added 0.4 to 1.0 eV at a hydroxyl, and took 0.3 to 1.0 eV from a metal with trapped electrons, 0.2 ± 0.1 from a hydride's metal and 0.1 ± 0.2 from an O beside a vacancy. Beside a charged defect that was alone, with no free carriers, the shifts would be roughly 0.2 eV higher for each positive charge and lower for each negative one, which can be 100% of them, and that isn't added. The few drawn atoms leave the zero of the shifts with a hole unsure by about 0.04 eV, or 8% of a shift of 0.5 eV. In five defects' cells, a cutoff of 600 eV or four k-points moved r²SCAN's shifts by at most 0.01 eV, or 2% of their mean size. Between gases, such shifts were within about 5% of those of PySCF with all electrons, though each metal had only two or three gases. No larger cell was tried, and no second code has repeated a film.", "lab_check": "Against hydroxyls' measured O 1s shifts in eight crystalline hydroxides and oxyhydroxides, r²SCAN's were 14% (0.16 eV) off on average, mostly too small, which passes our bar of 25%. LAK's and HSE06's were 12% off. In amorphous InGaZnO₄, ZnGa₂O₄ and ZnAl₂O₄, seven separations of O 1s from a metal's line, less the same in that metal's own oxide, were 92% (0.23 eV) off in r²SCAN, which misses that bar, though the sources themselves scatter by 0.1 to 0.3 eV. The shifts of metal–metal bonds in GaSe and InSe had the right sign and were 33% too small, but are too few for a test. No shift at a vacancy or a hydride was checked.", "series": "XPS shifts: single H atoms in oxygen vacancies in amorphous In–Ga–Zn oxide (In:Ga:Zn = 1:1:2)", "cell": {"name": "cell 3, site 109", "atoms_with_no_defect": "In18 Ga18 Zn36 O90", "side_Å": 12.61, "film's_density_g/cm³": 5.67}, "charge": "+1", "hydrogen_is": "H on metal", "metals_about_the_vacant_site_in_the_perfect_film": "In2Zn2", "atoms_within_4_Å_of_the_defect_or_described_below,_by_their_numbers_in_this_cell,_xyz_in_Å": "the vacant site: 0.08 0.20 -0.33; H 161: 0.00 0.00 0.00; Zn 50: 1.21 -1.26 -0.15; In 7: -0.18 1.24 1.43; In 16: -1.72 -0.14 -1.98; O 135: -1.49 1.96 -1.83; O 158: 1.80 -1.29 -2.00; O 157: 1.39 2.53 0.68; O 143: -1.56 0.12 2.58; Zn 63: 2.39 2.05 -0.93; O 74: 0.46 -3.01 0.11; O 147: -3.06 -0.10 -0.11; O 116: 2.75 -1.05 0.93; O 124: 1.58 1.87 -2.66; Zn 65: -2.54 -1.27 1.64; O 127: -1.62 -2.24 -1.94; O 153: -1.80 2.68 1.04; Ga 22: 0.02 2.79 -2.60; O 128: 1.13 1.22 3.10; Zn 61: 1.73 -0.02 -3.43; O 125: -0.45 0.02 -3.83; Ga 25: -1.24 -3.33 -0.46; O 160: 3.86 0.94 -0.83; Zn 42: -3.48 1.65 0.62", "atoms": [{"line": "O 1s of atom 157", "is": "the most changed O within 4 Å", "neighbours_(and_how_many_O_each_metal_has)": "Zn at 1.96 Å (4 O), In at 2.17 Å (4 O), In at 2.18 Å (6 O), In at 2.22 Å (5 O)", "from_the_defect_Å": 2.86, "in_the_perfect_film": "Zn at 2.01 Å (4 O), In at 2.15 Å (6 O), In at 2.17 Å (5 O), In at 2.19 Å (5 O)", "moved_from_there_Å": 0.02, "initial-state_shift_in_r²SCAN_eV": 0.57, "of_which_the_change_from_the_perfect_film_eV": 0.32, "shift_with_the_hole_eV": {"r²SCAN": 0.4, "LAK": 0.43, "HSE06": 0.44}}, {"line": "Zn 2p of atom 50", "is": "the nearest metal to an H on metal", "neighbours": "O at 1.89, 1.92 and 1.94 Å; H at 1.75 Å; nearest metal Ga at 2.92 Å", "from_the_defect_Å": 1.75, "in_the_perfect_film": "O at 1.89, 1.92, 1.98 and 2.00 Å; nearest metal Zn at 2.84 Å", "moved_from_there_Å": 0.14, "initial-state_shift_in_r²SCAN_eV": 0.19, "of_which_the_change_from_the_perfect_film_eV": 0.79, "shift_with_the_hole_eV": {"r²SCAN": -0.3, "LAK": -0.38, "HSE06": -0.3}}], "other_atoms_within_4_Å": {"columns": "the atom (and its neighbours), its distance from the defect in Å, its initial-state shift in r²SCAN, and the change in that from the perfect film, in eV", "rows": ["In 7 (4 O and 1 H, was 5 O) 1.90 0.79 0.46", "In 16 (5 O, was 6 O) 2.46 0.78 0.38", "O 135 (InGaZn) 2.80 0.68 0.31", "O 158 (GaZn2) 2.83 -0.48 0.10", "O 143 (InZn3) 3.02 0.44 0.02", "Zn 63 (4 O) 3.02 0.27 0.23", "O 74 (GaZn2) 3.05 -0.64 0.02", "O 147 (In2Zn2) 3.07 0.16 0.10", "O 116 (In2Zn) 3.09 -0.69 -0.07", "O 124 (GaZn2) 3.24 0.27 0.29", "Zn 65 (5 O) 3.28 0.22 0.04", "O 127 (In2Ga) 3.38 0.36 0.18", "O 153 (In2GaZn) 3.39 0.95 0.11", "Ga 22 (4 O) 3.44 0.26 0.14", "O 128 (In4) 3.52 0.20 0.07", "Zn 61 (5 O) 3.52 -0.24 0.02", "O 125 (InGaZn2) 3.54 0.36 0.14", "Ga 25 (4 O) 3.59 -0.43 0.03", "O 160 (GaZn2) 3.88 -0.30 0.10", "Zn 42 (4 O) 3.90 0.40 0.04"]}, "initial-state_shifts_in_r²SCAN_of_the_cell's_89_O": {"mean_change_from_the_perfect_film_of_the_13_within_4_Å_eV": 0.13, "greatest_eV": {"here": 0.95, "at_the_same_sites_in_the_perfect_film": 0.84}, "number_over_+0.8_eV": {"here": 2, "at_the_same_sites_in_the_perfect_film": 1}}, "rough_addition_to_the_shifts_beside_the_defect_if_it_were_alone,_with_no_background_or_free_carriers,_as_a_point_charge_in_the_film's_calculated_static_permittivity_eV": 0.23, "mean_seconds_for_one_hole_on_16_vCPUs,_with_the_last_two_starting_from_r²SCAN's_orbitals": {"the start in PBEsol": 246, "r²SCAN": 432, "LAK": 466, "HSE06": 2693}, "run_times": ["r²SCAN ground state, with core levels and field gradients, in VASP, 2 runs (162 atoms): 491 to 668 s each on 16 vCPUs (Intel Xeon).", "single points with a core hole in r²SCAN, then LAK, then HSE06, in VASP, 2 runs (162 atoms): 3,805 to 3,871 s each on 16 vCPUs (AMD EPYC, Intel Xeon).", "LAK ground state, with core levels and field gradients, in VASP (162 atoms): 654 s on 16 vCPUs (Intel Xeon).", "HSE06 ground state, with core levels and field gradients, in VASP (162 atoms): 2,904 s on 16 vCPUs (Intel Xeon)."]}